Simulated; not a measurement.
{"formula": "Ti2Mn", "space_group": "Cmcm", "property": "plasma frequency and Fermi velocity", "method": {"name": "r²SCAN", "program": "The DFT code and BoltzTraP2 26.3.1", "known_error": "In our tests on 28 metals, its plasma frequencies missed the measured ones by 13% in the median and were mostly too high, most of all in the magnets Fe and FeSn, at 1.7 and 2.6 times the measured."}, "notes": ["BoltzTraP2 interpolated the bands from 1364 irreducible k-points. The sums over the Fermi surface are at 300 K, without spin–orbit coupling. The plasma frequency is Drude's, unscreened. All electrons are taken to have one mean free path λ, which isn't calculated. Correlations that make electrons heavier are left out.", "These are the figures of the magnetic order that is given, and can change much with that order."], "caution": "The crystal's structure or ground state is in some doubt; see the notes after the results.", "structure": {"cell": {"a": 3.022, "b": 13, "c": 4.443}, "sites": [["Ti", "4c", 0, 0.0747, 0.25], ["Ti", "4c", 0, 0.775, 0.25], ["Mn", "4c", 0, 0.4223, 0.25]], "relaxed_in": "r²SCAN", "starting_structure": "a calculated one from the Open Quantum Materials Database"}, "values": {"plasma_frequency_eV": 3.67, "rms_fermi_velocity_1e5_m_per_s": 3.13, "resistivity_times_mean_free_path_1e-16_ohm_m2": 12.3, "lowest_plasma_frequency_eV": 1.95, "highest_plasma_frequency_eV": 4.6, "resistivity_times_mean_free_path_along_best_axis_1e-16_ohm_m2": 7.66, "resistivity_times_mean_free_path_along_worst_axis_1e-16_ohm_m2": 43.1}, "ground_state": {"method": "r²SCAN", "program": "dft", "energy_above_hull_meV_per_atom": 19, "magnetic_order": "antiferromagnetic"}, "notes_on_the_results": {"notes": ["The plasma frequency is 4.60 eV along a, 3.94 along c and 1.95 along b, with a root mean square of 3.67. On their own k-mesh, these sums have 0.77 states per eV and atom at the Fermi level.", "The resistivity times λ is 7.66 × 10⁻¹⁶ Ω m² along a, 11.1 along c and 43.1 along b, with a harmonic mean of 12.3.", "The remaining notes are on the crystal's structure and ground state.", "DFT often gives a metal weak moments that the real one lacks, so this one's may not be real."]}, "run_times": {"this_property": ["r²SCAN single point with band energies, 9 runs (12 atoms, 560 k-points, spin-polarised): from 24 s (bands at 90 k-points) to 53 s (bands at 320 k-points) on 16 vCPUs (AMD EPYC), summing to 6.1 min.", "BoltzTraP2, band interpolation and Boltzmann transport, 4 runs (12 atoms, 20 bands): from 6 s (90 irreducible k-points) to 17 s (1,364 irreducible k-points) on 4 vCPUs (AMD EPYC), summing to 39 s.", "Together these used 1.7 vCPU-hours."]}}